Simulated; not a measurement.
{"formula": "Mn6Ga2CN", "space_group": "Fm-3m", "property": "relaxed structure and formation energy", "method": {"name": "r²SCAN", "program": "dft", "known_error": "On magnetic metals in our tests, it missed measured formation enthalpies by 0.08 eV per atom and volumes by 2% on average. Its competing phases and elements may have used any of our builds. Put on one zero, their energies agreed within 0.13 meV per atom in nine of ten, but about one magnetic run in fifty ended in another state."}, "notes": ["A learned potential took the relaxation's first steps, and DFT finished it. No distortion of lower symmetry was looked for, except any that an order of spins or orbitals brings, so the crystal may be unstable against one.", "The hull is built from a list of measured and predicted phases of these elements, in the same method. Most of those were relaxed by a learned potential and then loosely by DFT, which in a few left the potential's cell as it was.", "In our tests the cohesive energies of 22 transition metals missed by 0.4 eV per atom on average, and a compound carries its elements' errors in proportion.", "The states at the Fermi level are averaged over about 0.1 eV.", "Our list of phases has no other structure of this formula, so none was compared.", "r²SCAN can give a metal moments that are too large, or that the real one lacks, and can choose the wrong order."], "caution": "Some of these results are doubtful; see the notes after them.", "structure": {"cell": {"a": 7.911}, "sites": [["Mn", "24e", 0.2487, 0, 0], ["Ga", "8c", 0.25, 0.25, 0.25], ["C", "4a", 0, 0, 0], ["N", "4b", 0.5, 0.5, 0.5]], "relaxed_in": "r²SCAN", "before_relaxation": {"source": "a calculated one from the Alexandria database", "space_group": "Fm-3m", "cell": {"a": 7.596}, "sites": [["Mn", "24e", 0.2513, 0, 0], ["Ga", "8c", 0.25, 0.25, 0.25], ["C", "4a", 0, 0, 0], ["N", "4b", 0.5, 0.5, 0.5]]}}, "values": {"formation_energy_eV_per_atom": -0.31, "energy_above_hull_meV_per_atom": 0, "cohesive_energy_eV_per_atom": 4.06, "band_gap_eV": 0.0, "states_at_fermi_level_per_eV_per_atom": 0.28, "unenhanced_sommerfeld_coefficient_mJ_per_K2_per_mol_of_atoms": 0.66, "density_g_per_cm3": 6.64, "volume_Å3_per_atom": 12.38, "magnetic_order": "antiferromagnetic", "kind_of_order_is_decided_in_this_method": true, "net_moment_μB_per_formula_unit": 0.0, "dimensions_of_bonding": 3, "is_polar": false, "nearest_neighbours_Å": {"Mn–C": 1.97, "Mn–N": 1.99, "Mn–Ga": 2.8}, "neighbours": {"Mn": "1 C at 1.97 Å, 1 N at 1.99 Å (C–Mn–N 180°), 8 Mn (4 at 2.78 and 4 at 2.81 Å) and 4 Ga at 2.80 Å", "Ga": "12 Mn at 2.80 Å [cuboctahedron]", "C": "6 Mn at 1.97 Å [CMn₆ octahedron]", "N": "6 Mn at 1.99 Å [NMn₆ octahedron]"}, "shortest_distances_of_other_pairs_Å": {"Ga–Ga": 3.96}, "lowest_mixture_of_other_formulas": [{"formula": "Mn3GaC", "space_group": "Pm-3m", "share_of_atoms": 0.5, "formation_energy_eV_per_atom": -0.159, "structure_is_from": "the Materials Project"}, {"formula": "Mn3GaN", "space_group": "Pm-3m", "share_of_atoms": 0.5, "formation_energy_eV_per_atom": -0.411, "structure_is_from": "the Materials Project"}], "energy_above_that_mixture_meV_per_atom": -25}, "notes_on_the_results": {"notes": ["The formation energy is relative to antiferromagnetic δ-Mn (lower in r²SCAN than its usual form), α-Ga, graphite and N₂ molecules.", "The relaxed crystal is itself among the listed phases, one from Alexandria.", "In its magnetic order, a distortion strains the crystal by up to 0.8%, which is averaged out in the structure that is given.", "It has no gap, as the valence and conduction bands overlap, by at least 0.22 eV."]}, "run_times": {"relaxation_and_ground_state": ["The learned potential PET-OMat, first guess at the structure, which DFT may not use (10 atoms): 12 s on 4 vCPUs (AMD EPYC).", "r²SCAN single point, 10 runs (10 atoms, spin-polarised): from 7 s (5×5×5 k-mesh) to 26 s (7×7×7 k-mesh, light settings) on 4 vCPUs (AMD EPYC), summing to 2.6 min.", "r²SCAN single point, 11 runs (spin-polarised): from 8 s (20 atoms, 216 k-points, light settings) to 22 s (10 atoms, 9×9×9 k-mesh) on 16 vCPUs (AMD EPYC), summing to 2.3 min.", "r²SCAN relaxation, 7 runs (spin-polarised): from 8 s (10 atoms, 7×7×7 k-mesh, 2 steps) to 21 s (10 atoms, 7×7×7 k-mesh, 5 steps) on 16 vCPUs (AMD EPYC), summing to 92 s.", "r²SCAN single point with band energies, 4 runs (20 atoms, 392 k-points, spin-polarised): from 16 s (bands at 15 k-points) to 48 s (bands at 290 k-points) on 16 vCPUs (AMD EPYC), summing to 1.9 min.", "Together these used 1.7 vCPU-hours."]}}